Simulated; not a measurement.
{"formula": "Rb3Li2GaMo4O16", "space_group": "I-42d", "property": "lattice thermal conductivity", "of": {"temperature_K": 300}, "method": {"name": "the phonons' Boltzmann equation with three-phonon, four-phonon and isotope scattering, and wave-like tunnelling between branches, on forces from r²SCAN", "program": "The DFT code, phono3py 4.13 and FourPhonon 1.3, with our own scripts for the force constants", "known_error": "In our tests near 300 K, some in PBEsol, crystals that were too anharmonic for this method or had imaginary modes came out at 0.3 to 4 times the measured value."}, "notes": ["An element's sites are numbered in the order in which the structure lists them.", "Wavevectors q are in the reciprocal axes of the conventional cell.", "The remaining notes are on the crystal's structure and ground state.", "In a wide-gap oxide of Ti, V, Nb, Ta, Mo or W, the gap in r²SCAN is typically 0 to 15% below the measured edge of absorption, by our tests."], "caution": "Some of these results are doubtful; see the notes after them.", "structure": {"cell": {"a": 11.818, "c": 11.908}, "sites": [["Rb", "4a", 0, 0, 0], ["Rb", "8d", 0.3634, 0.25, 0.125], ["Li", "8d", 0.8756, 0.25, 0.125], ["Ga", "4b", 0, 0, 0.5], ["Mo", "16e", 0.1048, 0.1427, 0.2699], ["O", "16e", 0.0297, 0.6472, 0.0417], ["O", "16e", 0.0619, 0.6918, 0.4354], ["O", "16e", 0.0754, 0.6005, 0.6608], ["O", "16e", 0.1644, 0.2217, 0.9733]], "relaxed_in": "r²SCAN", "starting_structure": "a measured one from the Crystallography Open Database"}, "values": {"conductivity_W_per_m_K": null}, "ground_state": {"method": "r²SCAN", "program": "dft", "energy_above_hull_meV_per_atom": 9, "magnetic_order": "none"}, "notes_on_the_results": {"notes": ["The conductivity isn't settled, since the calculation gives its phonons a mean width of 8.6% of their frequencies, which is too wide for the method, whose limit is 8%. That width may be the method's error, since the crystal has stiff bonds, with phonons up to 962 cm⁻¹, and where such bonds swing, as in a molecular ion, this method can overstate four-phonon scattering. Without four-phonon scattering, whose calculated rates are unsure once they are so high, the mean width would be 4.7%. The fitted force constants give no imaginary phonon.", "The solution itself came to 0.61 W/(m K), as a mean over directions. That and the figures below may be far off, and count as no values. In our tests, crystals that were too anharmonic mostly came out at 0.4 to 0.9 times their measured conductivities, but CuI at 4 times. The force constants were fitted to the forces in 36 randomly displaced supercells, with Born charges found by perturbation theory with r²SCAN.", "By direction, the solution came to 0.57 W/(m K) in the plane of a and b, and 0.68 along c.", "The heat capacity is 1.96 MJ/(m³ K). In displacements as large as classical thermal motion's, the cubic forces are 16% of the harmonic ones. The strongest bonds set that figure, which says little of a loosely held atom. Over all the modes, most of which carry little heat, the phonons' widths are on average 8.6% of their frequencies, and would be 4.7% without four-phonon scattering. Four-phonon collisions make 30% of the scattering of those that carry the heat.", "Half of the heat is carried by phonons below 31 cm⁻¹, and nine tenths below 311, in a spectrum that reaches 962 and whose widest gap runs from 487 to 783. Half is carried by free paths of over 1.7 nm, in modes that hold 1.2% of the heat capacity. Half is carried by phonons that are faster than 1.3 km/s, and half by those that live longer than 1.5 ps. These medians follow whichever modes still carry the heat, so more scattering can raise them.", "By frequency, in steps of 50 cm⁻¹ from zero, the shares of the heat are 65, 8, 3, 3, 7, 3, 5 and 2%, with 4% above 400. By branch, counted from the lowest at each wavevector, the first 6 carry 21, 25, 3, 4, 2 and 4%, and the other 150 together 40%.", "These are the 8 modes with the largest shares of the heat on this mesh of 250 wavevectors, each with its number of equivalent wavevectors, its frequency, speed and lifetime, and their joint share: branch 2 at q = (1/5, 0, 0), ×4, 12 cm⁻¹, 2.1 km/s, 13 ps, 5.2%; branch 2 at q = (1/5, 0, 1/5), ×8, 16 cm⁻¹, 2.0 km/s, 6.5 ps, 3.9%; branch 1 at q = (1/5, 0, 1/5), ×8, 13 cm⁻¹, 1.6 km/s, 9.7 ps, 3.6%; branch 2 at q = (1/5, 1/5, 1/5), ×8, 18 cm⁻¹, 1.8 km/s, 6.7 ps, 3.0%; branch 1 at q = (1/5, 0, 0), ×4, 12 cm⁻¹, 2.0 km/s, 7.0 ps, 2.5%; branch 2 at q = (2/5, 1/5, 1/5), ×16, 26 cm⁻¹, 1.7 km/s, 3.2 ps, 2.1%; branch 1 at q = (0, 0, 1/5), ×2, 11 cm⁻¹, 2.0 km/s, 11 ps, 2.0%; branch 2 at q = (0, 0, 1/5), ×2, 11 cm⁻¹, 2.0 km/s, 11 ps, 2.0%. The modes nearest Γ also stand for the longer waves that the mesh misses, so their shares, and those of the lowest frequencies, depend on the mesh. The four-phonon rates are sampled at random, so the lifetime and share of a mode that is scattered mostly that way can be far off.", "It would be 17% higher without four-phonon scattering, the same with one isotope of each element, and 1% higher by relaxation times. Tunnelling between modes gives 74% of it, or 0.45 W/(m K), which is left out of the shares of the heat above. Our own correction for the longest sound waves, which phono3py's mesh samples poorly, gives 3% of the conductivity. In grains of 100 nm, whose walls scatter every phonon, it is 0.60 W/(m K), or 98% as much. That includes 0.45 W/(m K) of tunnelling, which was calculated again with the walls' scattering added to the modes' widths. Of the heat in those grains, tunnelling aside, half is carried below 33 cm⁻¹ and nine tenths below 315, and the lowest three branches carry 47%. With tunnelling, the conductivity within such a grain is 0.56 W/(m K) along a, 0.56 along b and 0.67 along c. Tunnelling isn't calculated again for the mean values without four-phonon scattering and with one isotope of each element, but is held at 0.45 W/(m K).", "By the fitted force constants, the lowest optical mode at Γ is 23 cm⁻¹, with 39% of its kinetic energy on Mo, 37% on Rb (37% on Rb2) and 23% on O; and the lowest mode of the waves that double the cell, at q = (1/2, 1/2, 0), is 23 cm⁻¹, moving the atoms mostly perpendicular to c, with 35% of its kinetic energy on Mo, 26% on O (10% on O3), 25% on Rb (22% on Rb2) and 13% on Ga. Under 40 cm⁻¹ the fit can be off by tens of cm⁻¹, and can hide a weak instability. A mode can be low because its atoms are heavy, so these shares needn't show which atom is held most loosely.", "At 300 K its phonons are strongly damped. Heat then also shifts their frequencies, which is left out, and can change the value by a third or more. The widths and the four-phonon share may be too high, and the conductivity too low, since the crystal has stiff bonds, with phonons up to 962 cm⁻¹, and where such bonds swing, as in a molecular ion, this method can overstate four-phonon scattering.", "A separate calculation of its harmonic spectrum, by frozen waves, found no imaginary mode at its own wavevectors."]}, "run_times": {"this_property": ["Drawing of randomly displaced supercells: 3 s on 4 vCPUs (AMD EPYC).", "r²SCAN single point, 40 runs: from 8 s (156 atoms, 1 k-point) to 75 s (260 atoms, 1 k-point) on 16 vCPUs, summing to 16 min.", "r²SCAN DFPT permittivity and Born charges with their ground state (52 atoms, 16 k-points, further k-points of its own for the field's response): 57 s on 16 vCPUs (Intel Xeon).", "phono3py and FourPhonon, phonon Boltzmann transport with three-phonon scattering and randomly sampled four-phonon processes, after a fit of force constants to given forces (52 atoms, 250 three-phonon q-points): 16 min on 16 vCPUs (Intel Xeon).", "Together these used 8.9 vCPU-hours."]}}